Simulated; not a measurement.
{"formula": "BaAu2GeSe4", "space_group": "I222", "property": "orbital make-up of the electronic states", "method": {"name": "r²SCAN+rVV10, with Löwdin's projections of the states", "program": "our DFT code", "known_error": "In our tests on 61 crystals, our DFT code and VASP agreed within 0.05 eV on a centre and 1 point on a share nine times in ten, but another choice of orbitals often changes a share by 10 to 60% of itself, and typically moves a centre by 0.1 eV, or by 0.3 for an early metal's d and 0.7 for a metal's p."}, "notes": ["Our DFT code projects the states on free atoms' orbitals, made orthogonal by Löwdin's method, and our own script averages over energy, so counts and shares are approximate.", "A shell's centre is the mean energy of the middle 80% of its filled states, over all its element's atoms, and its marks are the means around their 10% and 90% points. Its count includes its share of the bonds, so a formally empty shell has one too.", "Energies are from the valence-band top, and states are counted down to −12 eV, or −17 for Ba 5p, Ge 4s, Ge 4p and Se 4p. A shell may have gaps between its marks, so its centre is a mean and needn't be a level. Weight in a distant band can pull a mark far out, and the centre too.", "The shares of the highest filled and the lowest empty state are means over any states that are degenerate with them. Those within 0.3 eV can differ, since a flatter band nearby can outweigh that state.", "The rest of the states lies in shells that aren't named, such as most elements' outer s, or in no orbital, as between the atoms. Most metals' empty p shells aren't projected on, so their neighbours' counts and shares take in part of that weight.", "The empty d shell of Ba is projected on for the shares, and not for the counts.", "The d shell of Ba is wide enough to take in part of the neighbours' states, so its weight in the filled states can be too high.", "These states are calculated without spin–orbit coupling, which would split Au 5d, Ba 5p and Se 4p."], "caution": "The crystal's structure or ground state is in some doubt; see the notes after the results.", "values": {"filled_shells": {"Ba 5p": {"electrons_per_atom": 6.0, "centre_eV": -13.67, "lower_mark_eV": -14.2, "upper_mark_eV": -13.2}, "Au 5d": {"electrons_per_atom": 9.6, "centre_eV": -3.7, "lower_mark_eV": -5.3, "upper_mark_eV": -2.0}, "Ge 4s": {"electrons_per_atom": 1.3, "centre_eV": -10.35, "lower_mark_eV": -15.0, "upper_mark_eV": -6.9}, "Ge 4p": {"electrons_per_atom": 2.3, "centre_eV": null, "lower_mark_eV": null, "upper_mark_eV": -2.7}, "Se 4p": {"electrons_per_atom": 4.7, "centre_eV": -3.42, "lower_mark_eV": -6.3, "upper_mark_eV": -1.5}}, "shares_within_0.3_eV_of_the_valence_band_top_percent": {"Se 4p": 40, "Au 5d": 26, "Ge 4p": 2, "Ba 5d": 1, "the rest": 30}, "shares_within_0.3_eV_of_the_conduction_band_bottom_percent": {"Se 4p": 39, "Ge 4s": 23, "Ba 5d": 19, "Au 5d": 5, "Ge 4p": 1, "the rest": 13}, "shares_of_the_highest_filled_state_percent": {"Se 4p": 38, "Au 5d": 25, "Ge 4p": 1, "the rest": 35}, "shares_of_the_lowest_empty_state_percent": {"Se 4p": 38, "Ge 4s": 26, "Ba 5d": 22, "Au 5d": 6, "the rest": 9}}, "structure": {"cell": {"a": 6.685, "b": 7.936, "c": 8.295}, "sites": [["Ba", "2a", 0, 0, 0], ["Au", "4j", 0, 0.5, 0.1761], ["Ge", "2c", 0, 0, 0.5], ["Se", "8k", 0.2, 0.1769, 0.6668]], "relaxed_in": "r²SCAN+rVV10", "starting_structure": "a calculated one, made by putting other elements into a structure from the Materials Project or the Crystallography Open Database and relaxing it with the learned potential PET-OMat"}, "ground_state": {"method": "r²SCAN+rVV10", "program": "our DFT code", "energy_above_hull_meV_per_atom": 12, "magnetic_order": "none"}, "notes_on_the_results": {"notes": ["Part of Ge 4p lies far down, among the s bands, which pull its lower mark down to −14.0 eV, and can pull its centre too, which comes out at −6.48 eV, so neither is given as a value.", "The highest energy at which Ba 5p holds most of the states is −13.02 eV, and the next band begins 4.05 eV above that.", "The remaining notes are on the crystal's structure and ground state.", "At its size, the gap in r²SCAN+rVV10 is typically 20 to 40% too narrow, by our tests, and can be under half the real one."]}, "run_times": {"this_property": ["Our DFT code, r²SCAN+rVV10 single point with density of states, 2 runs (8 atoms, 6×6×6 k-mesh, 11×11×11 k-mesh for the density of states): 43 to 48 s each on 16 vCPUs (AMD EPYC).", "Of these, the runs added for the analysis of the shells (methods run: r²SCAN+rVV10) used 11 vCPU-minutes.", "Of these, the runs added for the analysis of the band edges (methods run: r²SCAN+rVV10) used 13 vCPU-minutes.", "A calculation may also rest on runs that weren't added for it."]}}